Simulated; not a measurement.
{"formula": "CaZnOS", "space_group": "P6_3mc", "property": "band gap under pressure", "method": {"name": "r²SCAN, from cells of slightly less and more volume with the shape and atoms relaxed, at 0 K", "program": "dft", "known_error": "In our tests of r²SCAN on nine mostly stiff crystals without moments, the gap's dE/d ln V was on average 1.0 eV from the measured one and its dE/dP 7 meV per GPa, though a soft crystal's error per GPa can be many times that."}, "notes": ["The remaining notes are on the crystal's structure and ground state.", "The gap in r²SCAN is typically 20 to 30% too narrow, by our tests."], "structure": {"cell": {"a": 3.75, "c": 11.332}, "sites": [["Ca", "2b", "1/3", "2/3", 0], ["Zn", "2a", 0, 0, 0.229], ["O", "2a", 0, 0, 0.0616], ["S", "2b", "1/3", "2/3", 0.3107]], "relaxed_in": "r²SCAN", "starting_structure": "a calculated one from the Materials Project"}, "values": {"gap_slope_with_pressure_meV_per_GPa": 62.2, "gap_slope_with_log_volume_eV": -4.84, "least_direct_gap_slope_with_log_volume_eV": -4.84, "hydrostatic_bulk_modulus_GPa": 77.8}, "ground_state": {"method": "r²SCAN", "program": "dft", "energy_above_hull_meV_per_atom": 5, "band_gap_eV": 3.39, "magnetic_order": "none"}, "notes_on_the_results": {"notes": ["With 2% less and more volume (steps of 0.02 in ln V), and the shape and atoms relaxed, the pressure changes by +1.63 and −1.48 GPa, which is a bulk modulus of 77.8 GPa. Each 1% of volume changes a by 0.28% and c by 0.43%.", "The r²SCAN gap changes by +97 meV when squeezed and by −97 meV when stretched, so dE/d ln V is −4.84 eV and dE/dP is 62.2 meV per GPa.", "The gap stays direct, so the least direct gap has nearly the same slope."]}, "run_times": {"this_property": ["r²SCAN relaxation in a fixed cell, 5 runs (8 atoms, 400 k-points): from 39 s (1 step) to 2.2 min (6 steps) on 4 vCPUs (Intel Xeon), summing to 6.8 min.", "r²SCAN single point with band energies, 3 runs (8 atoms, 72 k-points, bands at 38 k-points): 15 to 21 s each on 4 vCPUs (Intel Xeon), summing to 55 s.", "Together these used 31 vCPU-minutes."]}}